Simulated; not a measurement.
{"formula": "Zr3Ga4", "space_group": "Cmcm", "property": "relaxed structure and formation energy", "method": {"name": "r²SCAN", "program": "dft", "known_error": "On alloys and other crystals with few anions or none in our tests, it missed measured formation enthalpies by 0.05 eV per atom and volumes by 1.5% on average. Its competing phases and elements may have used any of our builds. Put on one zero, their energies agreed within 0.13 meV per atom in nine of ten, but about one magnetic run in fifty ended in another state."}, "notes": ["A learned potential took the relaxation's first steps, and DFT finished it. No distortion of lower symmetry was looked for, except any that an order of spins or orbitals brings, so the crystal may be unstable against one.", "The hull is built from a list of measured and predicted phases of these elements, in the same method. Most of those were relaxed by a learned potential and then loosely by DFT, which in a few left the potential's cell as it was.", "In our tests the cohesive energies of 22 transition metals missed by 0.4 eV per atom on average, and a compound carries its elements' errors in proportion.", "The states at the Fermi level are averaged over about 0.1 eV.", "A label such as Zr1 counts that element's sites, in the structure's order.", "The formation energy is relative to ω-Zr (lower in r²SCAN than its usual form) and α-Ga.", "Our list of phases has no other structure of this formula, so none was compared."], "structure": {"cell": {"a": 3.873, "b": 10.115, "c": 13.193}, "sites": [["Zr", "4c", 0, 0.0119, 0.25], ["Zr", "8f", 0, 0.3009, 0.1], ["Ga", "4a", 0, 0, 0], ["Ga", "4c", 0, 0.7415, 0.25], ["Ga", "8f", 0, 0.4099, 0.6041]], "relaxed_in": "r²SCAN", "before_relaxation": {"source": "a calculated one from the Alexandria database", "space_group": "Cmcm", "cell": {"a": 3.889, "b": 10.182, "c": 13.283}, "sites": [["Zr", "4c", 0, 0.0136, 0.25], ["Zr", "8f", 0, 0.3024, 0.0997], ["Ga", "4a", 0, 0, 0], ["Ga", "4c", 0, 0.7442, 0.25], ["Ga", "8f", 0, 0.4088, 0.6045]]}}, "values": {"formation_energy_eV_per_atom": -0.652, "energy_above_hull_meV_per_atom": 45, "cohesive_energy_eV_per_atom": 4.71, "band_gap_eV": 0.0, "states_at_fermi_level_per_eV_per_atom": 0.49, "unenhanced_sommerfeld_coefficient_mJ_per_K2_per_mol_of_atoms": 1.15, "density_g_per_cm3": 7.1, "volume_Å3_per_atom": 18.46, "magnetic_order": "none", "dimensions_of_bonding": 3, "is_polar": false, "nearest_neighbours_Å": {"Ga–Ga": 2.46, "Zr–Ga": 2.74}, "neighbours": {"Zr1": "9 Ga at 2.74 to 3.30 Å and 6 Zr (4 at 3.50 and 2 at 3.53 Å)", "Zr2": "9 Ga at 2.83 to 3.32 Å and 5 Zr (2 at 3.43, 2 at 3.50 and 1 at 3.53 Å)", "Ga1": "4 Ga at 2.54 Å and 8 Zr (4 at 3.09, 2 at 3.30 and 2 at 3.32 Å)", "Ga2": "2 Ga at 2.46 Å (103° apart) and 7 Zr (1 at 2.74, 4 at 2.83 and 2 at 3.02 Å)", "Ga3": "3 Ga (1 at 2.46 and 2 at 2.54 Å) and 6 Zr at 2.84 to 2.93 Å"}, "lowest_mixture_of_other_formulas": [{"formula": "Zr2Ga3", "space_group": "Fdd2", "share_of_atoms": 0.714, "formation_energy_eV_per_atom": -0.686, "structure_is_from": "the Materials Project"}, {"formula": "ZrGa", "space_group": "I4_1/amd", "share_of_atoms": 0.286, "formation_energy_eV_per_atom": -0.724, "structure_is_from": "the Materials Project"}], "energy_above_that_mixture_meV_per_atom": 45}, "notes_on_the_results": {"notes": ["The relaxed crystal is itself among the listed phases, one from Alexandria.", "No lower state came from starting with parallel or opposed spins."]}, "run_times": {"relaxation_and_ground_state": ["The learned potential PET-MAD, first guess at the structure, which DFT may not use (14 atoms): 12 s on 4 vCPUs (Intel Xeon).", "r²SCAN single point, 2 runs (14 atoms): 16 s (180 k-points, light settings) and 21 s (40 k-points, spin-polarised) on 4 vCPUs (AMD EPYC).", "r²SCAN single point, 9 runs: from 10 s (14 atoms, 180 k-points, spin-polarised, light settings) to 30 s (28 atoms, 90 k-points, spin-polarised, light settings) on 16 vCPUs (AMD EPYC), summing to 2.4 min.", "r²SCAN relaxation (14 atoms, 160 k-points, 6 steps): 16 s on 16 vCPUs (AMD EPYC).", "r²SCAN single point with band energies (14 atoms, 160 k-points, bands at 198 k-points): 18 s on 16 vCPUs (AMD EPYC).", "Together these used 50 vCPU-minutes."]}}